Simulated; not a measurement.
{"formula": "SrYCuTeS2", "space_group": "Cmcm", "property": "band gap", "method": {"name": "HSE06, without phonons or spin–orbit coupling, but for the values that name the coupling", "program": "dft", "known_error": "In our tests on 80 compounds of Cu or Ag, HSE06 missed the measured gap by 0.35 eV on average, and was usually too narrow."}, "notes": ["The change that spin–orbit coupling makes to the gap is from HSE06 made self-consistent with it.", "Coordinates of k are in the reciprocal axes of the conventional cell."], "structure": {"cell": {"a": 4.014, "b": 13.889, "c": 10.936}, "sites": [["Sr", "4c", 0, 0.2136, 0.25], ["Y", "4a", 0, 0, 0], ["Cu", "4c", 0, 0.5209, 0.25], ["Te", "4c", 0, 0.9007, 0.25], ["S", "8f", 0, 0.3796, 0.5799]], "relaxed_in": "r²SCAN+rVV10", "starting_structure": "a calculated one from the Open Quantum Materials Database"}, "values": {"band_gap_eV": 1.48, "gap_type": "indirect, but nearly direct", "valence_top_at": "Γ", "conduction_bottom_at": "zone-boundary point k = (0, 1, 0)", "least_direct_gap_eV": 1.5, "least_direct_gap_at": "zone-boundary point k = (0, 1, 0)", "band_gap_with_spin_orbit_eV": 1.42, "least_direct_gap_with_spin_orbit_eV": 1.43}, "ground_state": {"method": "r²SCAN+rVV10", "program": "dft", "energy_above_hull_meV_per_atom": 67, "band_gap_eV": 0.99, "band_gap_with_spin_orbit_eV": 0.95, "magnetic_order": "none"}, "run_times": {"this_property": ["HSE06 single point with band energies (12 atoms, 81 k-points, bands at 3 k-points): 44 s on 16 vCPUs (AMD EPYC).", "HSE06 single point (12 atoms, 81 k-points): 1.9 min on 16 vCPUs (AMD EPYC).", "HSE06 single point (12 atoms, 12 k-points): 21 s on 16 vCPUs (AMD EPYC).", "HSE06+SOC single point (12 atoms, 12 k-points): 42 s on 16 vCPUs (AMD EPYC).", "Together these used 59 vCPU-minutes."]}}